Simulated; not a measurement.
{"formula": "HfSnGe2O7", "space_group": "C2", "property": "Raman spectrum", "method": {"name": "harmonic modes at Γ, from force constants, Born charges and Raman tensors by perturbation theory in r²SCAN, with Placzek's formula for a powder's areas at 532 nm and 300 K, off resonance", "program": "The DFT code, with our own scripts for the modes, their symmetries and their areas", "known_error": "In our tests on 40 insulators, half of 110 measured Raman lines were met within 1.4%, and nine in ten within 7%; none of those crystals had an imaginary mode at Γ."}, "notes": ["Strongest means of largest area. Widths aren't calculated, and a narrow line may stand taller.", "A mode whose frequency is imaginary or zero has no Raman strength.", "Only a few kinds of bond are examined in naming a mode's motion, so it may also stretch others.", "A negative frequency is an imaginary one.", "Stability away from Γ wasn't calculated.", "The values leave out spin–orbit coupling.", "The remaining notes are on the crystal's structure and ground state.", "The gap in r²SCAN is typically 20 to 30% too narrow, by our tests."], "caution": "Some of these results are doubtful; see the notes after them.", "values": {"lines_allowed_by_symmetry": 30, "strongest_line_cm-1": null, "strongest_line_percent_of_area": null, "strongest_line_efficiency_1e-9_per_cm_per_sr": null, "total_efficiency_1e-9_per_cm_per_sr": null, "lines": [{"frequency_cm-1": -32, "symmetry": "B", "area_percent_of_strongest": null, "kinetic_energy_and_motion": "Sn 54%, O 35%"}, {"frequency_cm-1": 75, "symmetry": "B", "area_percent_of_strongest": null, "kinetic_energy_and_motion": "Sn 46%, Hf 26%, O 24%"}, {"frequency_cm-1": 97, "symmetry": "B", "area_percent_of_strongest": null, "kinetic_energy_and_motion": "O 54%, Sn 37%"}, {"frequency_cm-1": 132, "symmetry": "A", "area_percent_of_strongest": null, "kinetic_energy_and_motion": "O 36%, Hf 25%, Ge 20%"}, {"frequency_cm-1": 139, "symmetry": "A", "area_percent_of_strongest": null, "kinetic_energy_and_motion": "Sn 46%, O 34%, Ge 19%"}, {"frequency_cm-1": 146, "symmetry": "B", "area_percent_of_strongest": null, "kinetic_energy_and_motion": "Ge 44%, O 32%"}, {"frequency_cm-1": 169, "symmetry": "A", "area_percent_of_strongest": null, "kinetic_energy_and_motion": "O 67%, Ge 24%; turns Ge₂O₇ groups"}, {"frequency_cm-1": 189, "symmetry": "B", "area_percent_of_strongest": null, "kinetic_energy_and_motion": "O 49%, Hf 30%, Ge 19%"}, {"frequency_cm-1": 191, "symmetry": "A", "area_percent_of_strongest": null, "kinetic_energy_and_motion": "O 71%, Hf 19%; bends Ge₂O₇ groups"}, {"frequency_cm-1": 221, "symmetry": "B", "area_percent_of_strongest": null, "kinetic_energy_and_motion": "O 59%, Hf 32%"}, {"frequency_cm-1": 253, "symmetry": "B", "area_percent_of_strongest": null, "kinetic_energy_and_motion": "O 69%, Ge 28%; bends Ge₂O₇ groups"}, {"frequency_cm-1": 272, "symmetry": "A", "area_percent_of_strongest": null, "kinetic_energy_and_motion": "Ge 42%, O 38%, Hf 18%"}, {"frequency_cm-1": 281, "symmetry": "B", "area_percent_of_strongest": null, "kinetic_energy_and_motion": "O 81%, Ge 15%; bends Ge₂O₇ groups"}, {"frequency_cm-1": 293, "symmetry": "A", "area_percent_of_strongest": null, "kinetic_energy_and_motion": "O 81%, Ge 16%; bends Ge₂O₇ groups"}, {"frequency_cm-1": 307, "symmetry": "B", "area_percent_of_strongest": null, "kinetic_energy_and_motion": "O 77%, Ge 18%; bends Ge₂O₇ groups"}, {"frequency_cm-1": 315, "symmetry": "B", "area_percent_of_strongest": null, "kinetic_energy_and_motion": "O 50%, Ge 38%"}, {"frequency_cm-1": 329, "symmetry": "A", "area_percent_of_strongest": null, "kinetic_energy_and_motion": "O 67%, Ge 33%; bends Ge₂O₇ groups"}, {"frequency_cm-1": 368, "symmetry": "A", "area_percent_of_strongest": null, "kinetic_energy_and_motion": "O 93%; bends Ge₂O₇ groups"}, {"frequency_cm-1": 381, "symmetry": "A", "area_percent_of_strongest": null, "kinetic_energy_and_motion": "O 70%, Ge 29%; bends Ge₂O₇ groups"}, {"frequency_cm-1": 382, "symmetry": "B", "area_percent_of_strongest": null, "kinetic_energy_and_motion": "O 92%; bends Ge₂O₇ groups"}, {"frequency_cm-1": 439, "symmetry": "A", "area_percent_of_strongest": null, "kinetic_energy_and_motion": "O 52%, Ge 47%; stretches Ge–O symmetrically"}, {"frequency_cm-1": 446, "symmetry": "B", "area_percent_of_strongest": null, "kinetic_energy_and_motion": "O 77%, Ge 17%; bends Ge₂O₇ groups"}, {"frequency_cm-1": 495, "symmetry": "A", "area_percent_of_strongest": null, "kinetic_energy_and_motion": "O 96%; bends Ge₂O₇ groups"}, {"frequency_cm-1": 697, "symmetry": "B", "area_percent_of_strongest": null, "kinetic_energy_and_motion": "O 84%, Ge 16%; stretches Ge–O antisymmetrically"}, {"frequency_cm-1": 744, "symmetry": "B", "area_percent_of_strongest": null, "kinetic_energy_and_motion": "O 88%; stretches Ge–O"}, {"frequency_cm-1": 745, "symmetry": "A", "area_percent_of_strongest": null, "kinetic_energy_and_motion": "O 89%; stretches Ge–O antisymmetrically"}, {"frequency_cm-1": 750, "symmetry": "A", "area_percent_of_strongest": null, "kinetic_energy_and_motion": "O 88%; stretches Ge–O antisymmetrically"}, {"frequency_cm-1": 766, "symmetry": "B", "area_percent_of_strongest": null, "kinetic_energy_and_motion": "O 92%; stretches Ge–O"}, {"frequency_cm-1": 869, "symmetry": "A", "area_percent_of_strongest": null, "kinetic_energy_and_motion": "O 97%; stretches Ge–O symmetrically"}, {"frequency_cm-1": 886, "symmetry": "B", "area_percent_of_strongest": null, "kinetic_energy_and_motion": "O 97%; stretches Ge–O antisymmetrically"}], "optical_modes_by_where_symmetry_allows_them": {"Raman and infrared": "14A + 16B"}, "mean_electronic_permittivity": 4.14}, "structure": {"cell": {"a": 7.192, "b": 8.66, "c": 4.863, "beta": 100.42}, "sites": [["Hf", "2a", 0, 0, 0], ["Sn", "2a", 0, 0.4011, 0], ["Ge", "4c", 0.2193, 0.6819, 0.4315], ["O", "2b", 0, 0.6144, 0.5], ["O", "4c", 0.1253, 0.1972, 0.2472], ["O", "4c", 0.1869, 0.8484, 0.2246], ["O", "4c", 0.1981, 0.0314, 0.7528]], "relaxed_in": "r²SCAN", "starting_structure": "a calculated one from the Open Quantum Materials Database"}, "ground_state": {"method": "r²SCAN", "program": "dft", "energy_above_hull_meV_per_atom": 90, "magnetic_order": "none"}, "notes_on_the_results": {"notes": ["By the unsettled areas, the line of largest area above 50 cm⁻¹, at 169 cm⁻¹ and of symmetry A, has an efficiency of 86.1 × 10⁻⁹ per cm and steradian, and 11% of the area of all the transverse lines above 50 cm⁻¹. Together, they have 751 × 10⁻⁹ per cm and steradian.", "The line at 139 cm⁻¹ is 99% as strong as the strongest, so a small error could make them change places.", "No strongest line or area counts as a value, since the structure is unstable as calculated.", "In the vibration at 169 cm⁻¹, with the largest move of an atom taken as 0.1 Å, the first-order changes of length include −0.01 to +0.02 Å for Hf–O (2.04 to 2.19 Å long, and changing most at 2.19) and −0.05 to +0.09 Å for Sn–O (2.23 to 2.55 Å long, and changing most at 2.55).", "For the three strongest lines by the unsettled areas, the sites with at least 15% of the kinetic energy are: O2 (37%), O4 (26%) and Ge (24%) in the A line at 169 cm⁻¹; Sn (46%), Ge (19%), O3 (17%) and O1 (15%) in the A line at 139 cm⁻¹; O4 (44%) and O2 (41%) in the A line at 495 cm⁻¹. An element's sites are numbered in the structure's order.", "An imaginary frequency means that in r²SCAN the crystal would distort along that vibration. Moving the atoms along the vibration at 32i cm⁻¹ would lower the space group to P1.", "Polar modes are given at their transverse frequencies, with only the Raman area that is scattered within about 15 cm⁻¹ of those. Their longitudinal and oblique waves scatter at other frequencies, up to 909 cm⁻¹, and are left out of the lines, the total and the shares."]}, "run_times": {"this_property": ["r²SCAN DFPT Γ-point phonons, permittivity and Born charges with their ground state (11 atoms, 75 k-points, further k-points of its own for the field's response): 24 s on 16 vCPUs (AMD EPYC).", "r²SCAN DFPT Γ-point phonons with their ground state (11 atoms, 288 k-points): 54 s on 16 vCPUs (AMD EPYC).", "r²SCAN DFPT Raman tensors and χ⁽²⁾ with their ground state (11 atoms, 36 k-points, 80-point k-mesh for the density and further k-points of its own for the field's response): 71 s on 16 vCPUs (AMD EPYC).", "Together these used 40 vCPU-minutes."]}}